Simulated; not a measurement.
{"formula": "SnNb2O6", "space_group": "C2/c", "property": "relaxed structure and ground state", "method": {"name": "r²SCAN+rVV10", "program": "dft", "spin_orbit_shift_from": {"band gap": "r²SCAN+rVV10+SOC", "formation energy": "r²SCAN+rVV10+SOC"}, "in_general": "The crystal is relaxed with density functional theory in a plane-wave PAW code, using r²SCAN+rVV10, with spin. That is r²SCAN, a meta-GGA functional, with the nonlocal rVV10 term for dispersion forces. DFT starts from a learned potential's guess (PET-MAD or PET-OMat) where that lies near the starting structure, and from the starting structure too where the guess goes far. A few collinear magnetic orders are tried wherever a moment survives, and the relaxation keeps the starting symmetry unless such an order lowers it. All this is at 0 K, for perfectly ordered crystals, without zero-point energy, spin–orbit coupling or a Hubbard U."}, "structure": {"cell": {"a": 17.083, "b": 4.879, "c": 5.55, "beta": 91.02}, "sites": [["Sn", "4e", 0, 0.2317, 0.25], ["Nb", "8f", 0.1695, 0.2399, 0.676], ["O", "8f", 0.0725, 0.0793, 0.5916], ["O", "8f", 0.1428, 0.4572, 0.9324], ["O", "8f", 0.2191, 0.0637, 0.3501]], "relaxed_in": "r²SCAN+rVV10", "starting_structure": "a measured one from the Crystallography Open Database", "before_relaxation": {"space_group": "C2/c", "cell": {"a": 17.093, "b": 4.877, "c": 5.558, "beta": 90.85}, "sites": [["Sn", "4e", 0, 0.2405, 0.25], ["Nb", "8f", 0.1699, 0.2419, 0.6723], ["O", "8f", 0.0731, 0.0799, 0.5987], ["O", "8f", 0.1426, 0.4581, 0.9308], ["O", "8f", 0.2192, 0.0632, 0.3527]]}}, "values": {"volume_Å3_per_atom": 12.85, "density_g_per_cm3": 5.75, "formation_energy_eV_per_atom": -2.637, "cohesive_energy_eV_per_atom": 6.43, "band_gap_eV": 1.88, "least_direct_gap_eV": 1.98, "formation_energy_with_spin_orbit_eV_per_atom": -2.634, "band_gap_with_spin_orbit_eV": 1.87, "magnetic_order": "none"}, "measured": ["Measured at an unlisted temperature: a = 17.093 Å, b = 4.877 Å, c = 5.558 Å and β = 90.85° (Ercit and Černý, The Canadian Mineralogist 26, 899, 1988; COD 9004194). The relaxed volume is 0.2% smaller. In the measured cell, the relaxed fractional coordinates put every atom within 0.05 Å of its measured place."], "notes_on_the_results": {"notes": ["Relaxed SnNb₂O₆: space group C2/c, 18 atoms in the primitive cell, 12.85 Å³ per atom, 5.75 g/cm³", "Neighbours: Sn has 4 O (2 at 2.16 and 2 at 2.37 Å) [SnO₄, all to one side, with angles of 75, 79, 91 and 143°]. Nb has 6 O at 1.84 to 2.19 Å [NbO₆ octahedron, uneven bonds, angles 76 to 102°]. O1 has 1 Nb at 1.88 Å and 2 Sn at 2.16 and 2.37 Å. O2 has 2 Nb at 1.84 and 2.05 Å (151° apart). O3 has 3 Nb (1 at 1.95, 1 at 2.14 and 1 at 2.19 Å). The shortest Nb–Nb distance is 3.40 Å, Sn–Sn 3.58 Å and Sn–Nb 3.71 Å.", "Formation energy: −2.637 eV per atom, from grey Sn (space group Fd-3m), bcc Nb (space group Im-3m) and O₂ molecules.", "Magnetism: no moments survive from a start with parallel spins.", "Band gap (r²SCAN+rVV10): 1.88 eV, indirect, from the zone-boundary point k = (1, 0, 0) to a point near k = (0.97, 0.27, −0.13). The least direct gap is 1.98 eV, at a point near k = (0.99, 0.2, 0.06). Here k is in the reciprocal axes of the conventional cell.", "Band gap in r²SCAN+rVV10, with spin–orbit coupling: 1.87 eV, against 1.88 eV without it. With it the least direct gap is 1.97 eV.", "In r²SCAN+rVV10 the coupling raises the formation energy by 0.003 eV per atom, to −2.634."]}, "run_times": {"this_calculation": ["r²SCAN+rVV10 single point, 3 runs (18 atoms): from 11 s (32 k-points) to 16 s (196 k-points) on 4 vCPUs (Intel Xeon), summing to 41 s.", "r²SCAN+rVV10 relaxation (18 atoms, 36 k-points, 8 steps): 17 s on 4 vCPUs (Intel Xeon 6975P-C).", "r²SCAN+rVV10 single point with band energies, 3 runs (18 atoms, 36 k-points): from 8 s (bands at 15 k-points) to 18 s (bands at 94 k-points) on 4 vCPUs, summing to 36 s.", "r²SCAN+rVV10+SOC single point with band energies (18 atoms, 32 k-points, bands at 14 k-points): 15 s on 16 vCPUs (Intel Xeon).", "Together these used 10 vCPU-minutes."]}}